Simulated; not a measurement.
{"material": "amorphous SiO₂/largely crystalline HfO₂ with an oxide layer of V, at 3.6×10¹⁴ cations/cm²", "family": "thinner and thicker dipole layers between amorphous silica and largely crystalline hafnia", "design": {"dopant": "V", "codopant": null, "share": 50, "cations": 4}, "added_cations_1e14_per_cm2": {"V": 3.63}, "method": "Learned potentials made this structure. NEP89 quenched the two films, and PET-MAD relaxed them, and then, with every mass set to 25 u, melted the middle of the stack at 5000 K, held it at 3200 K for 4.5 ps, cooled it to 1400 K in 9 ps and then to 100 K, and relaxed it. r²SCAN at 500 eV (PAW, Γ point, dipole correction) then relaxed it for up to 12 steps, towards 0.12 eV/Å. Atoms tagged 0 stayed where the potentials put them, and those tagged 2 moved as one body. The undoped stacks' and crystalline oxides' values were calculated beforehand in the DFT code, with the same PAW files. A threshold shift is the vacuum step of a blank, which is the same stack with a layer of HfO₂, less this stack's. The blank's layer has as many cations as this one. What HSE06 adds to the blank is taken from a blank with eight. No cell was tested for whether bonds still join the silica to the hafnia.", "check_against_measurements": "At this dose the method failed its check. With La, Al and Y, mean shifts from the blank were 0.165 V off, where predicting no shift gives 0.166, though the three came out in the measured order. From the stack with no layer, which wasn't the check's zero, they were 0.05 V off. The measured values were interpolated or scaled from other doses, and the other elements and quantities are unchecked at this one. No measured shift was compared for V.", "limits": "There is no silicon channel, gate metal or fixed charge, and the layer was put at the interface by hand. The potentials have no explicit long-range electrostatics. PET-MAD's energies favour large dipoles more than r²SCAN's do, so it probably exaggerates differences between layers. The slab's free faces can set its gap. The melt's height is fixed by an assumed volume for each oxide, which the added thickness mostly repeats.", "note": "This is one small glass. Its step scatters from glass to glass by 0.6 to 1.2 V, depending on the layer, so only the mean of many is a prediction. A state's shares are as the DFT code divides it among the atoms, and another division would give other shares.", "zero_of_the_shifts": "The blank only adds HfO₂ to HfO₂, which should shift nothing, yet its vacuum step lies 0.21 ± 0.05 V from that of the stack with no layer, for an unknown cause. So the zero of these shifts is unsure by about that much, and those from the blank were mostly more negative than the measured ones. This layer's mean shift is negative from the blank and positive from the stack with no layer, so the calculation doesn't show which way it moves a threshold.", "threshold_shift_of_all_cells_V": {"mean": -0.183, "standard_error": 0.064, "cells": 127, "mean_from_the_stack_with_no_layer": 0.032}, "r2SCAN": {"vacuum_step_hafnia_less_silica_eV": -1.692, "slab_gap_eV": 2.955, "highest_filled_state_shares": {"O": 0.94, "Si": 0.0, "Hf": 0.05, "V": 0.01}, "lowest_empty_state_shares": {"O": 0.25, "Si": 0.01, "Hf": 0.03, "V": 0.71}, "threshold_shift_V": 0.52, "largest_force_left_eV_per_angstrom": 0.095, "dopants": {"V": {"effective_coordination_number": 3.71, "oxygen_bond_angstrom": 1.708, "share_of_its_oxygens_on_Si": 0.33, "share_of_its_oxygens_on_Hf": 0.47}}, "Si_O_Si_bridges": 45, "oxygens_on_one_Si": 6, "O_O_bonds": 0}, "structure_from_the_learned_potentials": {"cell_angstrom": [10.5, 10.5, 28.0], "elements": "O Si O Si O O O Si O O Si Si O O Si Si O Si O Si O O O O O O Si O O Si Si O Si O O O O O O O O O Si O Si Si Si Si O O O O O O O O Si Si O O O O Si Si O O Si O O O O Si O O Hf O Hf O O O O O O O Hf Hf O Hf O O O O O O O O O O O Hf O Hf O O O Hf Hf O Hf O Hf O O O O Hf O O O O O Hf Hf Hf O Hf O Hf O O O O O Hf Hf O Hf Hf Hf O Hf O Hf O O O V V O O V O O O O O O V", "tags": "10011010111001110001011000111001110010000001100101111000100010110011111012112111111111122212211122222221211122212221212122211111222121122221112211111111111111", "positions_angstrom": [[3.661, 10.416, 11.036], [8.084, 5.656, 6.467], [2.458, 1.23, 7.663], [2.315, 0.647, 11.602], [3.889, 6.041, 9.768], [4.621, 7.228, 5.372], [2.494, 3.19, 9.7], [8.967, 0.831, 7.051], [4.664, 3.289, 11.376], [6.019, 7.226, 9.5], [3.075, 3.475, 11.206], [7.81, 8.662, 6.669], [7.625, 8.585, 8.302], [8.261, 6.417, 10.518], [3.07, 6.485, 11.085], [6.264, 8.822, 9.215], [8.011, 5.58, 8.095], [2.859, 3.557, 5.634], [8.404, 7.239, 6.14], [6.08, 3.37, 10.628], [5.014, 1.647, 7.11], [1.374, 5.12, 14.582], [7.632, 10.29, 12.825], [6.356, 9.006, 6.037], [0.539, 3.223, 7.832], [4.599, 8.04, 7.835], [6.56, 9.557, 13.848], [9.366, 4.169, 10.071], [6.256, 4.746, 9.83], [5.016, 5.669, 5.786], [3.93, 6.607, 8.262], [6.014, 9.222, 10.789], [1.22, 7.384, 9.085], [2.783, 5.008, 11.774], [9.648, 1.973, 6.103], [4.716, 5.544, 7.364], [1.216, 0.601, 10.401], [10.43, 6.488, 8.819], [6.643, 5.344, 5.702], [5.637, 10.237, 8.625], [2.336, 6.854, 8.02], [2.965, 3.714, 7.246], [6.07, 1.26, 8.257], [7.308, 3.4, 11.684], [6.645, 6.16, 10.516], [10.417, 3.417, 6.313], [4.815, 8.59, 6.306], [9.046, 0.286, 12.147], [9.85, 0.458, 8.346], [9.537, 9.858, 10.847], [3.835, 7.794, 11.703], [2.448, 2.22, 12.044], [1.645, 7.093, 10.624], [3.967, 4.629, 5.039], [7.546, 1.38, 7.61], [0.984, 8.976, 8.911], [4.628, 9.245, 11.634], [3.644, 0.997, 6.521], [3.87, 9.921, 6.091], [9.304, 4.615, 6.082], [5.108, 9.644, 13.108], [1.226, 3.705, 5.33], [9.1, 5.645, 9.347], [8.926, 3.385, 11.471], [8.76, 9.914, 6.264], [3.258, 1.998, 5.274], [0.099, 10.209, 9.605], [4.262, 6.751, 14.285], [6.086, 2.152, 9.58], [9.783, 4.755, 18.366], [10.0, 0.314, 13.477], [2.073, 2.758, 8.198], [2.907, 10.117, 17.943], [3.27, 9.13, 21.139], [5.133, 3.876, 17.526], [4.853, 5.342, 18.931], [1.518, 8.016, 21.425], [3.664, 2.557, 17.238], [6.771, 2.613, 17.226], [8.242, 0.023, 18.754], [9.321, 4.508, 15.491], [5.323, 0.208, 18.224], [5.077, 2.576, 19.353], [8.549, 7.519, 19.2], [6.799, 1.406, 18.842], [3.367, 6.671, 18.789], [10.184, 7.694, 17.149], [10.269, 0.103, 22.527], [8.517, 4.2, 22.953], [5.016, 4.2, 22.961], [8.281, 1.876, 14.73], [8.52, 1.394, 22.902], [1.521, 9.454, 22.951], [4.152, 5.029, 16.301], [8.985, 10.105, 15.885], [6.256, 10.018, 15.377], [10.268, 9.13, 21.138], [8.517, 9.452, 22.953], [5.018, 6.643, 22.904], [3.27, 5.35, 22.529], [10.265, 1.353, 20.943], [3.27, 0.099, 22.53], [1.515, 6.644, 22.896], [8.529, 2.586, 19.281], [1.514, 1.396, 22.9], [10.46, 6.491, 18.719], [10.174, 1.312, 18.777], [1.803, 6.013, 17.582], [6.769, 0.101, 22.53], [3.271, 3.88, 21.139], [8.517, 2.765, 21.427], [1.185, 10.479, 15.761], [6.764, 3.881, 21.14], [3.27, 1.353, 20.947], [5.019, 9.451, 22.957], [8.562, 3.75, 17.209], [6.763, 6.604, 20.948], [3.602, 7.762, 17.04], [6.766, 9.132, 21.137], [1.493, 2.133, 19.221], [10.268, 6.602, 20.943], [8.517, 8.016, 21.427], [6.767, 5.349, 22.531], [2.788, 6.177, 15.593], [0.41, 2.536, 14.67], [5.015, 9.36, 16.829], [2.016, 10.27, 12.952], [8.663, 9.032, 17.497], [1.521, 4.202, 22.953], [3.27, 6.603, 20.946], [5.022, 1.394, 22.906], [6.94, 7.96, 13.985], [8.52, 6.641, 22.897], [3.357, 1.385, 18.711], [6.621, 6.701, 18.794], [10.269, 3.878, 21.138], [5.018, 8.013, 21.428], [1.52, 2.764, 21.426], [10.269, 5.35, 22.526], [0.1, 9.96, 18.213], [1.512, 8.88, 17.274], [6.547, 5.323, 14.588], [5.017, 2.763, 21.43], [6.767, 1.355, 20.946], [1.594, 7.827, 19.276], [9.743, 4.104, 12.692], [2.159, 9.718, 14.625], [10.494, 4.099, 14.324], [6.043, 6.173, 12.011], [1.773, 8.092, 15.203], [9.585, 1.063, 15.082], [9.181, 1.777, 11.472], [9.734, 2.024, 16.964], [7.059, 5.135, 17.656], [3.656, 9.918, 15.309], [6.739, 8.189, 17.352], [4.984, 7.883, 19.314], [5.914, 6.518, 13.762]]}, "structure_after_r2SCAN": {"cell_angstrom": [10.5, 10.5, 28.0], "elements": "O Si O Si O O O Si O O Si Si O O Si Si O Si O Si O O O O O O Si O O Si Si O Si O O O O O O O O O Si O Si Si Si Si O O O O O O O O Si Si O O O O Si Si O O Si O O O O Si O O Hf O Hf O O O O O O O Hf Hf O Hf O O O O O O O O O O O Hf O Hf O O O Hf Hf O Hf O Hf O O O O Hf O O O O O Hf Hf Hf O Hf O Hf O O O O O Hf Hf O Hf Hf Hf O Hf O Hf O O O V V O O V O O O O O O V", "tags": "10011010111001110001011000111001110010000001100101111000100010110011111012112111111111122212211122222221211122212221212122211111222121122221112211111111111111", "positions_angstrom": [[3.716, 10.447, 10.922], [8.084, 5.656, 6.467], [2.458, 1.23, 7.663], [2.369, 0.666, 11.496], [3.901, 6.039, 9.763], [4.621, 7.228, 5.372], [2.521, 3.207, 9.689], [8.967, 0.831, 7.051], [4.702, 3.31, 11.381], [6.021, 7.212, 9.467], [3.115, 3.488, 11.19], [7.81, 8.662, 6.669], [7.625, 8.585, 8.302], [8.273, 6.404, 10.508], [3.084, 6.498, 11.071], [6.262, 8.813, 9.192], [8.011, 5.58, 8.095], [2.859, 3.557, 5.634], [8.404, 7.239, 6.14], [6.111, 3.368, 10.62], [5.014, 1.647, 7.11], [1.531, 5.16, 14.382], [7.67, 10.378, 12.743], [6.356, 9.006, 6.037], [0.539, 3.223, 7.832], [4.599, 8.04, 7.835], [6.599, 9.64, 13.748], [9.377, 4.159, 9.986], [6.266, 4.734, 9.805], [5.016, 5.669, 5.786], [3.93, 6.607, 8.262], [6.056, 9.202, 10.766], [1.22, 7.385, 9.08], [2.81, 5.016, 11.759], [9.648, 1.973, 6.103], [4.716, 5.544, 7.364], [1.247, 0.642, 10.324], [10.43, 6.488, 8.819], [6.643, 5.344, 5.702], [5.637, 10.237, 8.625], [2.336, 6.854, 8.02], [2.965, 3.714, 7.246], [6.07, 1.26, 8.257], [7.36, 3.41, 11.656], [6.66, 6.152, 10.474], [10.417, 3.417, 6.313], [4.815, 8.59, 6.306], [9.095, 0.321, 12.067], [9.85, 0.458, 8.346], [9.582, 9.847, 10.815], [3.843, 7.832, 11.656], [2.496, 2.214, 12.009], [1.65, 7.088, 10.616], [3.967, 4.629, 5.039], [7.546, 1.38, 7.61], [0.984, 8.976, 8.911], [4.65, 9.271, 11.568], [3.644, 0.997, 6.521], [3.87, 9.921, 6.091], [9.304, 4.615, 6.082], [5.136, 9.713, 13.028], [1.226, 3.705, 5.33], [9.106, 5.649, 9.327], [8.969, 3.387, 11.387], [8.76, 9.914, 6.264], [3.258, 1.998, 5.274], [0.122, 10.22, 9.577], [4.375, 6.829, 14.188], [6.097, 2.139, 9.587], [9.951, 4.85, 18.176], [10.084, 0.359, 13.366], [2.073, 2.758, 8.198], [3.131, 10.197, 17.751], [3.479, 9.211, 20.936], [5.344, 3.953, 17.313], [5.065, 5.408, 18.747], [1.726, 8.097, 21.222], [3.917, 2.582, 17.006], [6.978, 2.676, 17.021], [8.449, 0.117, 18.589], [9.498, 4.596, 15.316], [5.512, 0.284, 18.103], [5.286, 2.688, 19.147], [8.736, 7.601, 19.021], [7.0, 1.486, 18.645], [3.556, 6.701, 18.598], [10.376, 7.797, 16.988], [10.477, 0.184, 22.325], [8.726, 4.282, 22.751], [5.224, 4.281, 22.758], [8.421, 2.008, 14.574], [8.728, 1.476, 22.7], [1.729, 9.536, 22.749], [4.259, 5.106, 16.185], [9.071, 10.228, 15.76], [6.321, 10.13, 15.268], [10.476, 9.212, 20.936], [8.725, 9.534, 22.751], [5.226, 6.724, 22.701], [3.478, 5.431, 22.327], [10.474, 1.434, 20.74], [3.479, 0.181, 22.328], [1.724, 6.726, 22.694], [8.729, 2.681, 19.08], [1.722, 1.477, 22.697], [10.655, 6.568, 18.536], [10.384, 1.412, 18.586], [1.956, 6.032, 17.449], [6.977, 0.182, 22.327], [3.479, 3.962, 20.936], [8.725, 2.846, 21.225], [1.277, 10.523, 15.598], [6.973, 3.963, 20.937], [3.478, 1.435, 20.745], [5.227, 9.533, 22.754], [8.744, 3.832, 17.022], [6.971, 6.685, 20.745], [3.734, 7.812, 16.873], [6.974, 9.213, 20.935], [1.706, 2.232, 19.018], [10.476, 6.684, 20.741], [8.725, 8.097, 21.225], [6.975, 5.431, 22.329], [2.889, 6.222, 15.449], [0.575, 2.586, 14.51], [5.125, 9.422, 16.729], [2.058, 10.231, 12.798], [8.839, 9.112, 17.342], [1.729, 4.284, 22.751], [3.478, 6.685, 20.743], [5.23, 1.476, 22.703], [7.004, 8.049, 13.892], [8.728, 6.723, 22.695], [3.578, 1.477, 18.512], [6.813, 6.778, 18.597], [10.478, 3.96, 20.936], [5.226, 8.095, 21.226], [1.728, 2.846, 21.223], [10.478, 5.432, 22.324], [0.299, 10.058, 18.067], [1.694, 8.979, 17.124], [6.646, 5.397, 14.56], [5.226, 2.845, 21.228], [6.975, 1.437, 20.743], [1.801, 7.909, 19.086], [9.847, 4.12, 12.555], [2.254, 9.742, 14.474], [10.648, 4.143, 14.15], [6.065, 6.179, 11.972], [1.881, 8.125, 15.063], [9.704, 1.162, 14.945], [9.229, 1.788, 11.358], [9.927, 2.108, 16.773], [7.248, 5.213, 17.46], [3.738, 9.943, 15.179], [6.915, 8.274, 17.185], [5.159, 7.956, 19.102], [6.021, 6.578, 13.7]]}, "run_times": ["melt and quench of 2 cells with the learned potential PET-MAD, 64 runs (158 atoms): 4,164 to 5,514 s each on 4 vCPUs (AMD EPYC).", "r²SCAN relaxation, 128 runs (158 atoms): 107 to 878 s each on 16 vCPUs (AMD EPYC, Intel Xeon).", "HSE06 single point, 4 runs (158 atoms): 490 to 1,251 s each on 16 vCPUs (AMD EPYC, Intel Xeon)."]}